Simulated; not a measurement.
{"formula": "U4P3Se", "space_group": "Pmmm", "property": "altermagnetism and spin splitting", "method": {"name": "r²SCAN", "program": "dft", "known_error": "Its classing of a given order agreed with a second analysis for all 137 antiferromagnets in our tests, so it is as sure as the calculated order and structure."}, "notes": ["These values belong to the calculated collinear order, which may well not be the real one, and another order would have others.", "The values leave out spin–orbit coupling.", "The remaining notes are on the crystal's structure and ground state.", "A partly filled 5f shell has several states in r²SCAN, and a calculation can end in one that is up to 0.1 eV per atom above the lowest, with another gap and another ranking of the magnetic orders. In our tests, r²SCAN's volumes for metals with moments on uranium ran from 4% too small to 7% too large.", "The moments on uranium are the spins alone, without the orbital moment, which opposes the spin and is usually as large or larger. The real moments on uranium, and their order, may be quite different, and in many such metals they vanish.", "DFT can miss strong correlation in the 5f bands of uranium, so the real states at the Fermi level may be quite different.", "r²SCAN can give a metal moments that are too large, or that the real one lacks, and can choose the wrong order."], "caution": "The crystal's structure or ground state is in some doubt; see the notes after the results.", "structure": {"cell": {"a": 3.954, "b": 5.742, "c": 8.303}, "sites": [["U", "1a", 0, 0, 0], ["U", "1c", 0, 0, 0.5], ["U", "2t", 0.5, 0.5, 0.2387], ["P", "1e", 0, 0.5, 0], ["P", "2s", 0.5, 0, 0.251], ["Se", "1g", 0, 0.5, 0.5]], "relaxed_in": "r²SCAN", "starting_structure": "a calculated one from the Alexandria database"}, "values": {"is_altermagnet": false, "largest_spin_moment_within_a_sphere_μB": 2.33}, "ground_state": {"method": "r²SCAN", "program": "dft", "energy_above_hull_meV_per_atom": 16, "magnetic_order": "antiferromagnetic", "kind_of_order_is_decided_in_this_method": false}, "notes_on_the_results": {"notes": ["In the calculated order, spins are opposed in 1/3 of the U3–U3 pairs at 3.96 Å and in half of the U1–U3 pairs at 4.01 Å. An element's sites are numbered as they come in the structure. The real crystal's pattern can be another.", "It isn't an altermagnet, since a translation takes one spin's atoms to the other's, which makes the two spins' bands the same at every k-point. None of the orders that were searched is one.", "The remaining notes are on the crystal's structure and ground state.", "The magnetic order is undecided, since the lowest states are too close to rank with confidence.", "The pattern of the opposed spins is in doubt, since the order that was lowest in rougher runs seems to lack a change of structure by which the ground state gained.", "In its magnetic order, a distortion strains the crystal by up to 2.7% and shifts atoms by up to 0.04 Å, which is averaged out in the structure that is given.", "Spin–orbit coupling takes the ground state's density of states at the Fermi level from 0.52 to 0.70 per eV per atom. So large a change may come from a sharp peak, and is then unreliable."]}}